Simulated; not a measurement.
{"formula": "PdScF6", "space_group": "P-1", "property": "surface energy and band edges", "of": {"face": "(1 0 -1)", "termination": "F, with 2 F at 1.40 Å beneath it as cut"}, "method": {"name": "r²SCAN on a slab, with HSE06 for the band edges that are marked so", "program": "dft", "known_error": "Magnets with a gap are untested, and on ten faces of other crystals ionisation energies were on average 0.8 eV too low in r²SCAN and 0.4 eV off in HSE06, and up to 1.7 and 1.1 too low."}, "notes": ["The slab was started in the crystal's magnetic order, and no other was tried at the face.", "The band edges are the crystal's own, and leave out the face's states in the gap.", "The moments are sizes, for each element's outermost atoms, however deep those lie. Each is within a sphere whose radius is about 0.4 of its atom's shortest bond, so a change in that bond at the face changes the value by that alone.", "The cut isn't flat, but goes round some atoms.", "The cut breaks 6.9 Pd–F (1.96 Å) bonds per nm², for the two new faces together.", "The slab's atoms weren't shaken in DFT, so any distortion that orders the orbitals at the face may have been missed. In our tests with a U on six faces whose ions have a choice of orbitals, shaking lowered two surface energies, by 12 and 23%.", "The slab is bare and stoichiometric. A learned potential (PET-OMat) chose its cut and starting positions, from which r²SCAN relaxed it, with its middle held. A reconstruction may have been missed.", "The remaining notes are on the crystal's structure and ground state.", "r²SCAN can choose the wrong magnetic order, or give one to a crystal that really has none."], "caution": "Some of these results are doubtful; see the notes after them.", "structure": {"cell": {"a": 5.105, "b": 5.103, "c": 5.514, "alpha": 62.95, "beta": 89.72, "gamma": 61.48}, "sites": [["Pd", "1a", 0, 0, 0], ["Sc", "1f", 0.5, 0, 0.5], ["F", "2i", 0.1141, 0.1318, 0.2458], ["F", "2i", 0.2401, 0.1431, 0.7519], ["F", "2i", 0.3994, 0.4807, 0.2605]], "relaxed_in": "r²SCAN", "starting_structure": "a calculated one from the Alexandria database", "slab": {"atoms": 80, "thickness_A": 18.7, "surface_cell": {"a": 5.68, "b": 10.21, "gamma": 88.4}}}, "values": {"surface_energy_J_per_m2": 0.49, "ionisation_energy_eV": 8.05, "electron_affinity_eV": 7.04, "ionisation_energy_hse06_eV": 9.23, "electron_affinity_hse06_eV": 6.44, "gap_at_face_eV": 0.42, "empty_surface_states_below_conduction_bottom_eV": 0.6, "tensile_surface_stress_averaged_over_directions_N_per_m": 0.7, "outer_atoms_move_out_from_slab_middle_A": {"F": -0.14}, "moment_within_spheres_of_topmost_atoms_μB": {"Pd": 0.57}, "their_moment_within_spheres_in_the_crystal_μB": {"Pd": 0.63}}, "ground_state": {"method": "r²SCAN", "program": "dft", "energy_above_hull_meV_per_atom": 61, "magnetic_order": "antiferromagnetic"}, "notes_on_the_results": {"notes": ["Those differ slightly, which adds to the error of any difference between the runs, and can by itself fail a check.", "The remaining notes are on the crystal's structure and ground state.", "Without a U, the gap in r²SCAN of a compound with moments on an open d shell can be several times too narrow."]}, "run_times": {"this_property": ["The learned potential PET-OMat, first guess at the structure, which DFT may not use (16 atoms): 9 s on 4 vCPUs (AMD EPYC).", "The learned potential PET-OMat, screening and relaxations of candidate slabs, 4 runs: from 2.3 min (at most 96 atoms, 1 face) to 11 min (at most 96 atoms, 13 faces) on 16 vCPUs, summing to 21 min.", "r²SCAN relaxation in a fixed cell, 6 runs (spin-polarised, cell with vacuum): from 80 s (48 atoms, 6 k-points, 12 steps) to 9.4 min (160 atoms, 9 k-points, 14 steps) on 16 vCPUs, summing to 31 min.", "r²SCAN single point, 12 runs (spin-polarised): from 21 s (16 atoms, 162 k-points) to 11 min (80 atoms, 60 k-points, cell with vacuum) on 16 vCPUs, summing to 32 min.", "r²SCAN single point with band energies, 3 runs (spin-polarised, cell with vacuum): from 3.1 min (80 atoms, 18 k-points, bands at 22 k-points) to 9.0 min (80 atoms, 60 k-points, bands at 22 k-points) on 16 vCPUs, summing to 19 min.", "r²SCAN single point with band energies (16 atoms, 32 k-points, bands at 1 k-point, spin-polarised): 24 s on 4 vCPUs (Intel Xeon).", "HSE06 single point, 4 runs (spin-polarised): from 28 s (16 atoms, 32 k-points) to 19 min (96 atoms, 4 k-points, cell with vacuum) on 16 vCPUs, summing to 30 min.", "r²SCAN relaxation in a fixed cell, with its SCF unconverged (96 atoms, 4 k-points, spin-polarised, cell with vacuum): 37 min on 16 vCPUs (AMD EPYC).", "r²SCAN relaxation in a fixed cell (96 atoms, 4 k-points, spin-polarised, cell with vacuum, 13 steps): 3.4 h on 32 vCPUs (Intel Xeon).", "Together these used 156 vCPU-hours.", "These runs were for 3 cuts of its faces together."]}}